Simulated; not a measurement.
{"formula": "BaHfS3", "space_group": "R-3", "property": "spin–orbit splittings at the band edges", "method": {"name": "r²SCAN with spin–orbit coupling", "program": "dft", "known_error": "In our tests on 11 semiconductors with no atom heavier than tellurium, r²SCAN's split-off energies were typically 5% under the measured ones (in Carrier and Wei, arXiv:cond-mat/0403409), while its gaps are usually too narrow, and its spin splittings have had only one test against measurement (Sakano et al., arXiv:1205.3005)."}, "notes": ["The bands, and so the gap, were made self-consistent with spin–orbit coupling, with no atom moved.", "The crystal has an inversion, which with time reversal keeps every level twofold, so no band's spins are split.", "Coordinates of k are in the reciprocal axes of the conventional cell.", "The remaining notes are on the crystal's structure and ground state.", "The gap in r²SCAN+rVV10 is typically 20 to 30% too narrow, by our tests."], "caution": "Some of these results are doubtful; see the notes after them.", "structure": {"cell": {"a": 6.825, "c": 19.613}, "sites": [["Ba", "6c", 0, 0, 0.1261], ["Hf", "6c", 0, 0, 0.3369], ["S", "18f", 0.0057, 0.4322, 0.9215]], "relaxed_in": "r²SCAN+rVV10", "starting_structure": "a calculated one from the Alexandria database"}, "values": {"r²SCAN_gap_without_the_coupling_eV": 2.89, "r²SCAN_gap_with_the_coupling_eV": 2.87, "valence_top_at": "Γ", "conduction_bottom_at": "near k = (0.22, 0, 0.01)", "valence_spin_splitting_meV": 0, "valence_spin_splitting_coefficient_α_eV_Å": 0, "conduction_spin_splitting_meV": 0, "conduction_spin_splitting_coefficient_α_eV_Å": 0}, "ground_state": {"method": "r²SCAN+rVV10", "program": "dft", "energy_above_hull_meV_per_atom": 88, "magnetic_order": "none"}, "notes_on_the_results": {"notes": ["Without the coupling, the valence edge at Γ has three levels within 276 meV. With it, the second pair of levels there lies 249 meV lower than the first, and the third 375 meV lower. The closest fit to one threefold level has a split-off energy of 168 meV. That doesn't count as a value, since without the coupling another level lies only 150 meV beyond them, and may be among those pairs.", "Without the coupling, the conduction edge isn't a threefold level that lies clear of the other bands, so it gets no split-off energy.", "The remaining notes are on the crystal's structure and ground state.", "The crystal lies 88 meV per atom above another structure of this formula, one from the Materials Project in space group Pnma."]}, "run_times": {"this_property": ["r²SCAN single point, 2 runs (10 atoms): 12 s (50 k-points) and 27 s (196 k-points) on 4 vCPUs (Intel Xeon).", "r²SCAN single point with band energies, 3 runs (10 atoms, 50 k-points): from 26 s (bands at 30 k-points) to 34 s (bands at 49 k-points) on 4 vCPUs (Intel Xeon), summing to 88 s.", "r²SCAN+SOC single point with band energies (10 atoms, 50 k-points, with a search for the band edges over many further k-points): 13 s on 16 vCPUs (Intel Xeon).", "Together these used 12 vCPU-minutes."]}}